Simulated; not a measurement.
{"property": "XPS core-level shifts at a defect", "host": "α-quartz SiO₂", "formula": "SiO2", "space_group": "P3_221", "defect": "As on a site of Si next to an interstitial F", "symbol": "As_Si–F_i(0)", "charge": 0, "series": ["Core-level shifts of F in α-quartz SiO₂", "Core-level shifts of As in α-quartz SiO₂", "Core-level shifts of the host's atoms around a guest on a site of Si next to an interstitial F in α-quartz SiO₂"], "method": "Every value is calculated by DFT, and not measured, in the plane-wave PAW program VASP 6.6.1. The cell has 144 sites, on a lattice from r²SCAN in our DFT code, with one mean-value k-point, a cutoff of 410 eV and the PAW files As_GW, F, O and Si_GW. The start is the lowest state of this charge in an earlier search of many sites, shapes and spins, in r²SCAN and HSE06. Its relaxation is in the meta-GGA r²SCAN, as a closed shell. That state's bonds, charges and core levels are used to choose at most three atoms, within 5.5 Å of the defect. On that structure, r²SCAN, the screened hybrid HSE06 and the GGA PBEsol give each one's binding energy as the difference of two total energies (ΔSCF), without and with a whole core hole. Its electron leaves the cell, the valence electrons relax, and the atoms and the other core electrons are held. The hole has no spin, and there is no spin–orbit coupling. Such an energy holds a constant of the PAW file, so only its shift is given, from a reference in the same supercell. Our own code aligns each cell with the perfect one by its far atoms' core levels, and takes out the potential of a charged defect's images, as Kumagai and Oba's point charges (Phys. Rev. B 89, 195205) in the crystal's calculated static permittivity. Bader charges are from critic2, with the smooth valence density summed in the whole density's basins, so they can differ from all-electron ones. The warm-ups start from neutral atoms' density, which in a charged cell draws a harmless warning from VASP's mixer (BRMIX).", "definitions": "A positive shift is to a higher binding energy. It's that between two peaks of one sample, with one Fermi level, in the limit of few defects. A defect that moves the Fermi level also moves all the peaks together, which isn't counted. A charged defect's own potential is counted, with no screening by free carriers or by a nearby defect of the other sign. The initial-state part is from the Kohn–Sham core level in the ground state, and the screening part is the rest, which is negative where the electrons screen the hole better than at the reference. The final state is the one that an SCF with a closed shell reached, and there are no satellites, widths or intensities. Few atoms lie beside a dilute defect, so a shift doesn't show that its peak could be seen. A small v is a vacancy.", "lab_check": "This method missed its lab check, whose mark was a mean miss of 25%. On 36 shifts of a host's atom with one or two known bonds changed, r²SCAN's mean miss was 0.63 eV, or 56% of the measured shifts' mean size (59% in HSE06 and 52% in PBEsol). Of the 34 that were measured at 0.3 eV or more, it gave 33 the right sign and 1 almost no shift, but it gave the smaller shift of Si–H in silicon the wrong sign. All are lines of O, C, Si, Ge or As, so no metal's line was checked, and none was measured at a lone defect in a bulk crystal. They are of the same bond at a surface, at an interface or in a film, where its strain, screening and charge differ. Our shift was too large in 13 of the 14 where our defect was charged (mostly O–H), and too small in 15 of the 22 where it was neutral. On 6 shifts between two forms of a guest, mostly in heavily doped or implanted samples, r²SCAN's mean miss was 2.55 eV (89%), with every sign right. Most of that miss is from two shifts in SiO₂ between forms of opposite charge, which it made about 2.5 times too large.", "known_error": "In our tests in r²SCAN, a cell about twice as large moved 35 shifts at 16 charged defects by a mean 0.02 eV (1.5% of their mean size) and at most 0.08, and 12 shifts at 6 neutral ones by a mean 0.04 eV (6%) and at most 0.15, at a deep defect in silicon. A cutoff of 600 eV with harder PAW files for the light elements moved 20 shifts by a mean 0.01 eV (0.7%). Like atoms' core levels in the perfect cells differ by up to 0.04 eV, and mostly by under 0.01, so a shift of under 0.1 eV means little. Searching 61 defects again, with three times the random moves, found a lower state at 7 of their 183 stable charges (4%).", "notes": ["This PAW file for As freezes the shallow 3d shell that holds the hole, which can put its shifts off, above all beside O or F. "], "lines": [{"line": "F 1s", "atom": "F1", "which": "the defect's own F", "neighbours_in_r²SCAN": "1 As at 1.77 Å", "Bader_charge_in_r²SCAN_e": -0.7, "against": "the line of F_O(+1) in the same crystal", "shift_eV": {"r²SCAN": -5.36, "HSE06": -5.39, "PBEsol": -5.21}, "agreement_between_methods": "The three methods agree on the sign. They span 0.18 eV, or 3% of their mean size.", "parts_in_r²SCAN_eV": {"initial_state": -4.77, "screening": -0.59}, "alignment_and_images_included_in_r²SCAN_eV": -0.68, "reference_sites_in_r²SCAN": [{"neighbours": "2 Si at 1.74 to 1.77 Å", "Bader_charge_e": -0.88}]}, {"line": "As 3d", "atom": "As2", "which": "the defect's own As", "neighbours_in_r²SCAN": "4 O at 1.71 to 1.76 Å and 1 F at 1.77 Å", "Bader_charge_in_r²SCAN_e": 2.88, "against": "the line of As_Si(+1) in the same crystal", "shift_eV": {"r²SCAN": -1.67, "HSE06": -1.69, "PBEsol": -1.63}, "agreement_between_methods": "The three methods agree on the sign. They span 0.06 eV, or 4% of their mean size.", "parts_in_r²SCAN_eV": {"initial_state": -1.63, "screening": -0.04}, "alignment_and_images_included_in_r²SCAN_eV": -0.69, "reference_sites_in_r²SCAN": [{"neighbours": "4 O at 1.68 Å", "Bader_charge_e": 2.83}]}, {"line": "O 1s", "atom": "O4", "which": "the O whose bonds the defect changes most, or one of several such, which is on or near a site of its own, 1.7 Å from the nearest part of the defect", "neighbours_in_r²SCAN": "1 Si at 1.65 Å and 1 As at 1.73 Å", "Bader_charge_in_r²SCAN_e": -1.34, "against": "the line of O in the perfect crystal", "shift_eV": {"r²SCAN": 0.14, "HSE06": 0.19, "PBEsol": 0.1}, "agreement_between_methods": "The three methods don't settle the sign, as at least one is within 0.1 eV of zero. They span 0.09 eV, or 63% of their mean size.", "parts_in_r²SCAN_eV": {"initial_state": 0.66, "screening": -0.52}, "alignment_and_images_included_in_r²SCAN_eV": 0.05, "reference_sites_in_r²SCAN": [{"neighbours": "2 Si at 1.61 to 1.62 Å", "Bader_charge_e": -1.62}]}], "structure_in_r²SCAN": {"shape": "One F lies between the sites, with 1 As at 1.77 Å, 7 O at 2.37 to 3.02 Å and 3 Si at 2.83 to 3.00 Å. One As lies on a 4-fold site of Si, with 4 O at 1.71 to 1.76 Å and 1 F at 1.77 Å. Those two atoms are 1.77 Å apart.", "largest_force_eV_per_Å": 0.03, "triplet_above_the_closed_shell_at_this_structure_and_k_point_eV": 5.83, "nearest_and_most_shifted_atoms": {"columns": "atom, x, y and z (Å from the defect's middle), Bader charge (e), and initial-state shift (eV; As 3d, F 1s, O 1s and Si 2p) from its own site in the perfect crystal, or for one of the defect's own atoms from its reference", "rows": ["F1 0.416 0.306 -0.719 -0.70 -4.77", "As2 -0.416 -0.306 0.720 +2.88 -1.63", "O3 1.032 -0.046 1.595 -1.37 +0.73", "O4 -0.590 -1.795 -0.145 -1.34 +0.66", "O5 -1.460 1.063 0.512 -1.35 +0.72", "O6 -1.322 -0.921 2.101 -1.39 +0.22", "O7 2.578 0.467 -1.827 -1.61 -0.36", "O8 -0.997 2.230 -1.980 -1.61 +0.06", "O9 1.438 -1.940 -2.028 -1.61 +0.07", "Si10 -2.061 1.664 -0.909 +3.22 +0.24", "Si11 2.106 -0.695 -2.809 +3.24 -0.07", "Si12 0.572 -2.683 -0.898 +3.23 +0.20", "O13 2.211 2.719 -0.404 -1.61 -0.05", "Si14 3.255 1.611 -0.957 +3.24 -0.18", "Si15 -2.817 -0.689 2.703 +3.23 +0.04", "Si16 2.028 -0.694 2.718 +3.23 +0.22", "O17 4.325 2.299 -1.940 -1.61 -0.30"]}, "references": {"As_Si(+1)": "One As lies on a 4-fold site of Si, with 4 O at 1.68 Å.", "F_O(+1)": "One F lies on a 2-fold site of O, with 2 Si at 1.74 to 1.77 Å."}, "primitive_cell_Å": ["4.9192 0.0000 0.0000", "-2.4596 4.2602 0.0000", "0.0000 0.0000 5.4160"], "supercell_matrix": [[-2, 1, 0], [-2, -3, 0], [2, 1, 2]], "nearest_image_Å": 13}, "run_times": ["r²SCAN relaxation in VASP, with core levels and a triplet's single point, 2 runs (144 to 145 atoms): 873 to 1,418 s each on 16 vCPUs (AMD EPYC).", "r²SCAN relaxation of the perfect cell in VASP, with core levels and Bader charges (144 atoms): 271 s on 16 vCPUs (Intel Xeon).", "r²SCAN relaxation in VASP, with core levels, a triplet's single point and Bader charges (144 atoms): 1,133 s on 16 vCPUs (AMD EPYC).", "r²SCAN single point in VASP, and its Bader charges in critic2, 4 runs (144 to 145 atoms): 191 to 231 s each on 16 vCPUs (AMD EPYC, Intel Xeon).", "r²SCAN single points without a core hole and with each, in VASP, from a semilocal warm-up, 4 runs (144 to 145 atoms): 193 to 541 s each on 16 vCPUs (AMD EPYC).", "HSE06 single point without a core hole, in VASP, from a semilocal warm-up, 4 runs (144 to 145 atoms): 541 to 608 s each on 16 vCPUs (AMD EPYC).", "HSE06 single point with a core hole, in VASP, from a semilocal warm-up, 6 runs (144 to 145 atoms): 622 to 1,119 s each on 16 vCPUs (AMD EPYC, Intel Xeon).", "PBEsol single points without a core hole and with each, in VASP, from a semilocal warm-up, 4 runs (144 to 145 atoms): 118 to 405 s each on 16 vCPUs (AMD EPYC).", "PBEsol single point without a core hole, in VASP, from a semilocal warm-up (144 atoms): 74 s on 16 vCPUs (Intel Xeon)."]}